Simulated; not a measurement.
{"formula": "Sr3Rh2O7", "space_group": "I4/mmm", "property": "magnetocrystalline anisotropy and orbital moments", "method": {"name": "r²SCAN with spin–orbit coupling, by second variation with a local stand-in for r²SCAN's exchange–correlation kernel in the spins' response", "program": "dft", "known_error": "On 20 ferromagnetic metals in our tests, given their measured structures and orders, it had the measured easy direction for 15 and the anisotropy constant within a factor of two for 10, but another order can reverse its sign."}, "notes": ["These values belong to the calculated collinear order, which may well not be the real one, and another order would have others.", "The finest k-mesh has 2,304 points, with 94 empty bands and a smearing of 0.1 eV.", "An element's sites are numbered as they come in the structure.", "The remaining notes are on the crystal's structure and ground state.", "Without a U, r²SCAN can turn an insulating oxide or halide with moments into a metal.", "r²SCAN can give a metal moments that are too large, or that the real one lacks, and can choose the wrong order."], "caution": "The crystal's structure or ground state is in some doubt; see the notes after the results.", "structure": {"cell": {"a": 3.902, "c": 20.579}, "sites": [["Sr", "2a", 0, 0, 0], ["Sr", "4e", 0, 0, 0.1846], ["Rh", "4e", 0, 0, 0.4007], ["O", "2b", 0, 0, 0.5], ["O", "4e", 0, 0, 0.3032], ["O", "8g", 0, 0.5, 0.0974]], "relaxed_in": "r²SCAN", "starting_structure": "a calculated one from the Alexandria database"}, "values": {"anisotropy_constant_MJ_per_m3": null}, "ground_state": {"method": "r²SCAN", "program": "dft", "energy_above_hull_meV_per_atom": 36, "magnetic_order": "ferromagnetic", "kind_of_order_is_decided_in_this_method": false}, "notes_on_the_results": {"notes": ["None of the figures below is given as a value, since it is an oxide or a halide that comes out as a metal, which is often false and then spoils the anisotropy.", "Spin–orbit coupling is added to the collinear state by second variation. In r²SCAN the spin moments within atomic spheres are Rh 0.57, O1 0.04, O3 0.16 μB. The net spin moment gives μ₀M = 0.16 T.", "The easy axis comes out as c. Spins at right angles to it, along a, cost 1.05 meV per magnetic atom more, so K = 2.14 MJ/m³, to within about 0.25 from the k-points and their smearing.", "Orbital moments within atomic spheres, in second variation, with the spins along c and then along a, and positive where parallel to the atom's spin: Rh 0.059 and 0.062; O1 0.012 and 0.002; O3 0.005 and 0.010 μB.", "The remaining notes are on the crystal's structure and ground state.", "Another structure of this formula, one from the Materials Project in space group Ccce, lies 27 meV per atom below the crystal.", "The magnetic order is undecided, since the lowest states are too close to rank with confidence.", "The ground state leaves out spin–orbit coupling, which is strong on Rh, and can change or remove the moments, and with them the order and any gap."]}, "run_times": {"this_property": ["r²SCAN single point with force-theorem magnetic anisotropy, 2 runs (12 atoms, 288 k-points, spin-polarised): 41 s and 52 s (2,304-point k-mesh for the non-self-consistent bands) on 16 vCPUs.", "pymatgen, Ewald sums of magnetic dipoles: 1 s on 4 vCPUs (Intel Xeon).", "Together these used 25 vCPU-minutes."]}}